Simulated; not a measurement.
{"formula": "Sc5AuGa2", "space_group": "I4/mcm", "property": "electric field gradients and quadrupole couplings", "method": {"name": "r²SCAN", "program": "dft", "known_error": "These runs use's own PAW data, which differ from the ground state's."}, "notes": ["The gradients are for atoms at rest. Vzz is the tensor's principal value of largest size. A coupling is the size of eQVzz/h, for the isotope's tabulated quadrupole moment Q (Stone, IAEA, INDC(NDS)-0833, 2021). A site's number counts its element's sites in the structure's order.", "Spin–orbit coupling is left out, which can move the gradients at and beside Au. In our tests it moved some heavy elements' by next to nothing, and Bi's in Bi₂Se₃ by over half."], "caution": "Some of these results are doubtful; see the notes after them.", "values": {"sites": {"Sc1": {"Vzz_1e21_V_per_m2": 4.27, "asymmetry": 0.0, "isotope": "45Sc", "quadrupole_coupling_size_MHz": 22.7, "highest_NQR_line_MHz": 4.87}, "Sc2": {"Vzz_1e21_V_per_m2": -1.35, "asymmetry": 0.83, "isotope": "45Sc", "quadrupole_coupling_size_MHz": 7.2, "highest_NQR_line_MHz": 1.43}, "Au": {"Vzz_1e21_V_per_m2": -4.3, "asymmetry": 0.0, "Vzz_axis": "along c", "isotope": "197Au", "quadrupole_coupling_size_MHz": 56.9, "highest_NQR_line_MHz": 28.5}, "Ga": {"Vzz_1e21_V_per_m2": 3.91, "asymmetry": 0.77, "isotope": "69Ga", "quadrupole_coupling_size_MHz": 16.2, "highest_NQR_line_MHz": 8.84}}}, "structure": {"cell": {"a": 7.044, "c": 13.464}, "sites": [["Sc", "4c", 0, 0, 0], ["Sc", "16l", 0.1711, 0.6711, 0.1471], ["Au", "4a", 0, 0, 0.25], ["Ga", "8h", 0.3744, 0.8744, 0]], "relaxed_in": "r²SCAN", "starting_structure": "a calculated one from the Alexandria database"}, "ground_state": {"method": "r²SCAN", "program": "dft", "energy_above_hull_meV_per_atom": 49, "magnetic_order": "none"}, "notes_on_the_results": {"notes": ["By Löwdin's projections in the DFT code, Au's d orbitals hold 9.54 electrons, and dxy + dx²−y² − (dxz + dyz)/2 − dz² is 0.00, with z along the axis of Vzz. These counts move charge from anions to cations, so they compare only between sites with like neighbours, and to about 0.03 electron. A positive imbalance makes Vzz more positive, but uneven p orbitals, which aren't counted, often outweigh it.", "The gradient at Au is less sure than the known error says. Those of linear gold(I) were 11 to 38% too small, and those of square-planar gold(III) up to 1.9 mm/s off, most of all where the measured one is near zero.", "At Sc1, Sc2 and Ga, a coarser mesh of k-points may change the gradient by up to a quarter, or by 0.04 × 10²¹ V/m² where it is small.", "Where the asymmetry is near 1, Vzz's sign and axis say little."]}, "run_times": {"this_property": ["r²SCAN single point with electric field gradients (16 atoms, 600 k-points): 1.8 min on 4 vCPUs (Intel Xeon).", "r²SCAN single point with electric field gradients on a coarser k-mesh as a check (16 atoms, 245 k-points): 54 s on 4 vCPUs (Intel Xeon).", "r²SCAN single point (16 atoms, 245 k-points): 22 s on 4 vCPUs (AMD EPYC).", "Together these used 12 vCPU-minutes."]}}